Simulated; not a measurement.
{"material": "amorphous Si₆₄B₃₆ oxide", "nominal_atomic_percent": {"B": 12.77, "O": 64.54, "Si": 22.7}, "how_its_cells_were_made": "The learned potential PET-MAD-S 1.6 cooled 6 melts of about 100 atoms (starting temperature 4200 to 4500 K) at 120 K/ps, with its pressure corrected to DFT's, to 45% of their starting temperature, and then to 300 K in a few ps. VASP, in r²SCAN+rVV10 without spin, then relaxed each glass's atoms and volume at 0 K. Springs kept the hot anions from pairing. So fast a quench leaves more disorder than a real glass has, and the composition may really crystallise or unmix.", "caution": "Some of these results are doubtful; see the notes after them.", "cell": "Number 6 of 6. One cell's values scatter about the glass's.", "atoms_in_the_cell": {"B": 12, "O": 64, "Si": 23}, "structure": {"method": "A learned potential's quench, last relaxed in r²SCAN+rVV10 by our DFT code.", "cubic_cell_side_angstrom": 11.183, "positions_angstrom": {"B": [[9.04, 3.35, 10.83], [7.51, 10.78, 5.8], [4.89, 2.97, 10.23], [0.57, 8.74, 1.16], [4.89, 1.0, 8.59], [3.46, 7.94, 11.05], [9.59, 7.7, 0.57], [0.14, 10.33, 8.21], [2.23, 10.05, 10.93], [1.98, 5.98, 11.18], [7.57, 8.31, 1.65], [10.32, 1.66, 0.66]], "O": [[11.07, 3.21, 7.08], [2.18, 5.81, 3.17], [8.77, 3.18, 5.85], [4.44, 2.04, 9.34], [0.55, 6.56, 8.95], [9.76, 6.39, 0.85], [6.77, 10.3, 6.84], [4.92, 7.17, 6.35], [9.07, 2.16, 0.3], [6.46, 3.1, 4.46], [10.78, 1.76, 1.95], [5.76, 0.08, 9.1], [4.69, 7.36, 11.01], [3.28, 9.21, 10.62], [3.98, 1.67, 4.78], [10.96, 3.03, 4.41], [10.63, 8.56, 0.39], [8.19, 8.92, 2.7], [9.28, 7.49, 9.09], [2.14, 11.18, 10.16], [3.23, 3.61, 2.34], [6.55, 5.54, 0.52], [1.95, 4.65, 7.69], [8.28, 8.14, 0.5], [4.38, 4.81, 4.36], [3.8, 1.05, 2.24], [1.41, 9.76, 0.8], [1.03, 5.34, 0.72], [4.62, 10.32, 4.1], [2.89, 7.16, 7.98], [2.2, 2.17, 0.44], [0.11, 0.25, 7.69], [4.48, 5.95, 2.02], [11.09, 1.13, 10.86], [7.01, 6.18, 9.26], [7.91, 3.81, 10.25], [6.55, 5.3, 5.78], [8.31, 9.91, 5.1], [7.48, 0.92, 5.45], [0.17, 9.16, 8.78], [3.07, 9.03, 6.06], [9.4, 7.53, 4.51], [7.55, 7.35, 7.06], [4.75, 2.77, 0.39], [0.68, 7.99, 2.3], [4.47, 0.89, 7.29], [2.37, 7.24, 0.36], [10.34, 5.31, 5.63], [4.81, 3.4, 6.51], [2.31, 10.83, 4.13], [2.34, 2.33, 6.67], [6.3, 7.85, 1.79], [4.7, 9.11, 8.07], [10.25, 4.29, 2.26], [1.42, 2.44, 9.15], [10.19, 4.11, 10.81], [8.68, 2.32, 3.39], [6.81, 7.73, 4.63], [2.55, 5.43, 10.06], [10.56, 7.66, 6.83], [0.81, 7.22, 4.77], [5.44, 4.11, 9.74], [2.97, 8.24, 3.58], [7.08, 8.92, 9.08]], "Si": [[5.54, 4.15, 5.27], [7.71, 7.49, 8.67], [6.75, 4.92, 10.23], [10.56, 6.89, 5.41], [10.64, 5.05, 0.88], [3.5, 2.38, 1.35], [1.42, 1.44, 10.41], [1.38, 3.11, 7.68], [3.89, 2.07, 6.34], [3.69, 0.48, 3.75], [3.88, 8.12, 7.13], [10.17, 2.84, 3.0], [3.58, 5.04, 2.98], [1.65, 7.31, 3.41], [10.72, 7.68, 8.41], [7.85, 2.34, 4.79], [5.51, 6.67, 1.04], [3.23, 9.51, 4.52], [10.3, 3.69, 5.75], [6.46, 6.89, 5.96], [2.03, 5.94, 8.62], [6.09, 9.91, 8.25], [8.17, 8.54, 4.27]]}}, "density": {"method": "The volume that VASP's r²SCAN+rVV10 gave after the learned potential's quench.", "known_error": "It was 4% from the measured density (root mean square) in 45 oxide glasses and dense films.", "g_per_cm3": 2.14}, "thermal_conductivity": {"method": "Calculated by the harmonic theory of Allen and Feldman, in r²SCAN+rVV10 without spin, by our plane-wave PAW DFT code. That relaxed the cell's atoms again at its volume, to 0.003 eV/Å, and found its force constants by perturbation theory, at 500 eV and Γ. They were interpolated to 4×4×4 wavevectors, with the long-ranged forces of the Born charges. A mode's diffusivity sums its couplings to the others by the heat flux, and we gave that sum's delta function a Gaussian's standard deviation of 1.7 meV, which is four spacings of the lower half of the modes. The modes have Bose–Einstein statistics, and the structure is frozen at every temperature. Anharmonicity, the long free paths of sound waves, any electrons' heat and a film's interfaces are left out.", "known_error": "It usually reads low, and it failed its check on films. For about 55 bulk oxide glasses at room temperature, it gave a median 0.8 of the measured value, and 0.65 to 1.1 for eight in ten. About a quarter of those were measured as diffusivities, which we multiplied by our own heat capacities. For 19 oxide and nitride films the median was 0.8 too, but that range was 0.5 to 1.6, and it predicted the changes between one laboratory's films no better than assuming none. In–Zn and In–Ga–Zn oxides read 0.45 to 0.75, and no oxide of Hf or Zr could be checked. Other temperatures are nearly unchecked, and the cold values can be much lower still, as Si₃N₄'s was at 100 K.", "at_300_k_w_per_m_k": 0.85, "along_x_y_and_z_at_300_k_w_per_m_k": [0.81, 0.938, 0.801], "by_temperature_w_per_m_k": {"100 K": 0.43, "150 K": 0.589, "200 K": 0.702, "250 K": 0.786, "300 K": 0.85, "400 K": 0.94, "500 K": 0.999, "600 K": 1.04}}, "dielectric_response": {"method": "Perturbation theory in r²SCAN+rVV10 by our DFT code, on a shifted 2×2×2 mesh, with the ions' part from the harmonic modes at Γ. One soft mode can dominate that part in a cell.", "known_error": "These weren't themselves checked against measurements. In 356 oxide cells both constants were a median 2% above those of a method in VASP, whose static constant erred by about 25% against measured oxides. That one was 1.6 to 1.8 times too high for five of nine films with much La or Zr, and only 0.4 to 0.6 of the four highest measured constants, those of Nb₂O₅, SrTa₂O₆, LaLuO₃ and a bismuth borate.", "electronic_dielectric_constant": 2.16, "static_dielectric_constant": 3.74, "mean_born_charges_e": {"B": 2.19, "O": -1.58, "Si": 3.26}}, "notes_on_the_results": {"caution": ["In this cell, as last relaxed in r²SCAN+rVV10 by our DFT code, boron has only two neighbours within 2 Å at 1 of 12 sites. The learned potential's fast quench often leaves such atoms, which a real glass needn't have. In r²SCAN+rVV10, cells with them typically have a harmonic mode at 1,800 to 2,100 cm⁻¹, which cells without them lack."]}, "run_times": ["r²SCAN+rVV10 relaxation, perturbation theory with a field and Allen–Feldman sums in our DFT code (99 atoms): 368 s on 16 vCPUs (AMD EPYC)."]}